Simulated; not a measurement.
{"formula": "Ca2Sn3O8", "space_group": "P6_3mc", "property": "large polarons", "method": {"name": "r²SCAN, by Fröhlich's model and Feynman's solution of it, from the band masses, the Born charges and the vibrations at Γ", "program": "dft", "known_error": "In our tests on six simple semiconductors and halides, the electrons' coupling lay within 20% of the value that follows from measurements in five (listed by Devreese, arXiv:cond-mat/0004497) and was half of it in CuCl (whose measured phonon we took from memory), and holes, edges of d or f bands and compounds of Pb, Bi or Po weren't tested."}, "notes": ["Spin–orbit coupling is left out. Where an edge is made of the levels of Sn, other than s levels, it can change that carrier's mass severalfold, and the other values change with the mass.", "Masses are in electron masses, at the polar phonons' energy from each band edge, and α is the Fröhlich coupling. The model leaves out short-range forces, which can trap a carrier whatever its α.", "Here k is in the reciprocal vectors of the cell that is given.", "The remaining notes are on the crystal's structure and ground state.", "The gap in r²SCAN is typically 20 to 30% too narrow, by our tests."], "caution": "The crystal's structure or ground state is in some doubt; see the notes after the results.", "values": {"electron_frohlich_coupling": 1.57, "electron_polaron_binding_meV": 107, "electron_polaron_mass_m_e": 0.49, "hole_frohlich_coupling": null, "hole_polaron_binding_meV": null, "hole_polaron_mass_m_e": null, "mean_longitudinal_polar_phonon_meV": 67}, "structure": {"cell": {"a": 6.391, "c": 10.432}, "sites": [["Ca", "2b", "1/3", "2/3", 0], ["Ca", "2b", "1/3", "2/3", 0.3845], ["Sn", "6c", 0.1643, 0.8357, 0.6693], ["O", "2a", 0, 0, 0.065], ["O", "2b", "1/3", "2/3", 0.7772], ["O", "6c", 0.161, 0.839, 0.2626], ["O", "6c", 0.4765, 0.5235, 0.5597]], "relaxed_in": "r²SCAN", "starting_structure": "a calculated one from the Alexandria database"}, "ground_state": {"method": "r²SCAN", "program": "dft", "energy_above_hull_meV_per_atom": 81, "magnetic_order": "none"}, "notes_on_the_results": {"notes": ["ε∞ is 3.45 and ε₀ is 8.93, and 1/ε∞ − 1/ε₀, as a mean over directions, is 0.178. The longitudinal polar modes that screen most lie between 35 and 82 meV.", "Electrons, at Γ: the conductivity mass is 0.37, and α uses ⟨√m⟩² = 0.36. Summed over the polar modes, α is 1.57, and with a mean phonon of 67 meV the length √(ħ/2mω) is 12.5 Å. The polaron is bound by 107 meV, and its mass is 0.49.", "Holes, at a point near k = (0.29, 0.19, 0): the conductivity mass is 26, and α uses ⟨√m⟩² = 26. Summed over the polar modes, α is 12.80, and with a mean phonon of 68 meV the length √(ħ/2mω) is 1.5 Å. The polaron is bound by 1380 meV, and its mass is 19000. With the band's anisotropy, the coupling adds to the polaron's mass, to first order, as α = 18.73 would in a round band. By direction and band, the masses run from about 8.3 to 200 or more, so one mass stands for them only roughly. The polaron's binding and mass are unsure, since so strongly coupled a carrier may well trap itself and hop, which a large polaron's model doesn't describe. None of these numbers for the holes counts as a value, since in some directions their band turns back short of the energy at which its mass is fitted, so that the fitted masses jump from one direction to the next.", "Each band within 0.12 eV of an edge is calculated out to 0.4 Å⁻¹ from it, and interpolated smoothly between the calculated directions. The conductivity mass is from the carriers' mean squared speed in those bands, by Boltzmann's weights. Their kT is set to two fifths of the phonons' energy, so that a parabolic band's current would be carried at that energy.", "For the coupling and the range of masses, a band is taken as a parabola in each direction, which understates α and the polaron's mass where it flattens further out. Where it doesn't reach the phonons' energy, the parabola is fitted where it comes nearest to that, and is rough. In the coupling, a split-off band counts by its Boltzmann factor at 300 K, or is left out if it's over 0.04 eV away and flat in some direction. A polaron's mass is the conductivity mass times the factor that Feynman's whole solution gives for the ellipsoid that best fits its band.", "The remaining notes are on the crystal's structure and ground state.", "Another structure of this formula, one from the Materials Project in space group C2/m, lies 65 meV per atom below the crystal."]}, "run_times": {"this_property": ["r²SCAN DFPT Γ-point phonons, permittivity and Born charges with their ground state (26 atoms, 75 k-points, further k-points of its own for the field's response): 87 s on 16 vCPUs (AMD EPYC).", "r²SCAN single point with band energies, 2 runs (26 atoms, 48 k-points): 14 s (bands at 42 k-points) and 57 s (bands at 197 k-points) on 16 vCPUs (AMD EPYC).", "r²SCAN single point with band energies (26 atoms, 48 k-points, bands at 1 k-point): 15 s on 4 vCPUs (Intel Xeon).", "Together these used 43 vCPU-minutes."]}}